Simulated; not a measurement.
{"formula": "YAgO", "space_group": "P4/nmm", "property": "orbital make-up of the electronic states", "method": {"name": "r²SCAN, with Löwdin's projections of the states", "program": "our DFT code", "known_error": "In our tests on 61 crystals, our DFT code and VASP agreed within 0.05 eV on a centre and 1 point on a share nine times in ten, but another choice of orbitals often changes a share by 10 to 60% of itself, and typically moves a centre by 0.1 eV, or by 0.3 for an early metal's d and 0.7 for a metal's p."}, "notes": ["Our DFT code projects the states on free atoms' orbitals, made orthogonal by Löwdin's method, and our own script averages over energy, so counts and shares are approximate.", "A shell's centre is the mean energy of the middle 80% of its filled states, over all its element's atoms, and its marks are the means around their 10% and 90% points. Its count includes its share of the bonds, so a formally empty shell has one too.", "What a shell has below the lowest energy that is counted, as in the 2s bands of N, O and F, is left out, so its count can be short.", "Energies are from the Fermi level, and states are counted down to −12 eV. A shell may have gaps between its marks, so its centre is a mean and needn't be a level. Weight in a distant band can pull a mark far out, and the centre too.", "Densities of states are of both spins, and are converged to about 5%, except beside narrow peaks and in dips. Those at the Fermi level are averaged over about 0.1 eV, so beside a steep edge they take in its tail.", "The d shell of Y is wide enough to take in part of the neighbours' states, so its weight in the filled states and at the Fermi level can be too high.", "The remaining notes are on the crystal's structure and ground state.", "r²SCAN puts Cu's and Ag's filled d levels too high, so such a compound's gap is typically 0.8 to 1.5 eV too narrow, and can close."], "caution": "Some of these results are doubtful; see the notes after them.", "structure": {"origin_choice": 2, "cell": {"a": 3.84, "c": 7.476}, "sites": [["Ag", "2c", 0.25, 0.25, 0.4385], ["Y", "2c", 0.25, 0.25, 0.8517], ["O", "2a", 0.75, 0.25, 0]], "relaxed_in": "r²SCAN", "starting_structure": "a calculated one from the Open Quantum Materials Database"}, "values": {"filled_shells": {"Ag 4d": {"electrons_per_atom": 9.8, "centre_eV": -4.92, "lower_mark_eV": -5.7, "upper_mark_eV": -4.1}, "Y 4d": {"electrons_per_atom": 1.4, "centre_eV": -4.65, "lower_mark_eV": -6.3, "upper_mark_eV": -0.8}, "O 2p": {"electrons_per_atom": 4.9, "centre_eV": -5.2, "lower_mark_eV": -6.3, "upper_mark_eV": -3.9}}, "states_at_the_fermi_level_per_eV_per_atom": 0.086, "mean_states_per_eV_per_atom_in_ranges_from_the_fermi_level": {"−1.5 to 0 eV": 0.19, "−0.3 to 0 eV": 0.081, "0 to 0.3 eV": 0.13, "0 to 1.5 eV": 0.31}, "shares_at_the_fermi_level_percent": {"Y 4d": 31, "O 2p": 6, "Ag 4d": 3, "the rest": 60}, "states_at_the_fermi_level_per_eV_per_atom_of_its_element": {"Ag 4d": 0.009, "Y 4d": 0.079, "O 2p": 0.016}}, "ground_state": {"method": "r²SCAN", "program": "our DFT code", "energy_above_hull_meV_per_atom": 81, "magnetic_order": "none"}, "notes_on_the_results": {"notes": ["Within 1.5 eV of the Fermi level the density of states, per eV and atom and averaged over about 0.1 eV, is highest (0.48) at +0.60 eV. Within 1.5 eV of the Fermi level it is lowest (0.054) at −0.05 eV.", "The rest of the states lies in shells that aren't named, such as most elements' outer s, or in no orbital, as between the atoms. At the Fermi level it is so large that the named shells are a poor description. Most metals' empty p shells aren't projected on, so their neighbours' counts and shares take in part of that weight."]}, "run_times": {"this_property": ["Our DFT code, r²SCAN single point with density of states (6 atoms, 405 k-points, 2,601-point k-mesh for the density of states): 25 s on 4 vCPUs (Intel Xeon)."]}}